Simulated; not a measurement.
{"formula": "C14H15ClN2OPd", "space_group": "P-1", "property": "effective masses", "method": {"name": "r²SCAN+rVV10 without spin–orbit coupling or phonons, as the bare bands' conductivity masses, averaged over each edge's carriers at 300 K", "program": "The DFT code and BoltzTraP2 26.3.1"}, "notes": ["A carrier's mass is the harmonic mean over directions.", "The distance to the next band is the least at one k-point, among the states within 0.1 eV of the edge.", "A density-of-states mass gives the effective density of states at 300 K, and can lie under the conductivity mass where a band isn't parabolic.", "Values are capped at 50 mₑ. A heavier mass is only rough, and the interpolation's noise can make it far too light.", "Coordinates of k are in the reciprocal axes of the conventional cell.", "The remaining notes are on the crystal's structure and ground state.", "In a crystal of molecules, the gap in r²SCAN+rVV10 was typically 35 to 45% narrower than by G₀W₀ in our tests."], "caution": "Some of these results are doubtful; see the notes after them.", "structure": {"cell": {"a": 9.055, "b": 9.07, "c": 9.977, "alpha": 90.13, "beta": 108.75, "gamma": 115.63}, "sites": [["N", "2i", 0.2209, 0.3055, 0.0781], ["N", "2i", 0.2741, 0.1384, 0.7316], ["H", "2i", 0.0592, 0.1116, 0.6058], ["H", "2i", 0.0948, 0.8019, 0.858], ["H", "2i", 0.1692, 0.4076, 0.5318], ["H", "2i", 0.1663, 0.5842, 0.4543], ["H", "2i", 0.1721, 0.6591, 0.6996], ["H", "2i", 0.1913, 0.5034, -0.0047], ["H", "2i", 0.1893, 0.6217, 0.2186], ["H", "2i", 0.2369, 0.1093, 0.1761], ["H", "2i", 0.2373, 0.211, 0.4059], ["H", "2i", 0.2794, 0.8986, 0.114], ["H", "2i", 0.3258, 0.9791, 0.546], ["H", "2i", 0.3667, 0.5793, 0.5434], ["H", "2i", 0.4455, 0.6342, 0.7914], ["H", "2i", 0.4564, 0.8577, 0.3917], ["H", "2i", 0.4975, 0.958, 0.6807], ["Pd", "2i", 0.2391, 0.2259, 0.8962], ["C", "2i", 0.2052, 0.445, 0.0899], ["C", "2i", 0.206, 0.5106, 0.2156], ["C", "2i", 0.2126, 0.7869, 0.8996], ["C", "2i", 0.2229, 0.4316, 0.3352], ["C", "2i", 0.2308, 0.2245, 0.1909], ["C", "2i", 0.2322, 0.2831, 0.3195], ["C", "2i", 0.2298, 0.5037, 0.4734], ["C", "2i", 0.2582, 0.7099, 0.8106], ["C", "2i", 0.3192, 0.8453, 0.0432], ["C", "2i", 0.4105, 0.1142, 0.7547], ["C", "2i", 0.4145, 0.6967, 0.8629], ["C", "2i", 0.4446, 0.0435, 0.6403], ["C", "2i", 0.4728, 0.238, 0.9959], ["C", "2i", 0.4743, 0.832, 0.0957], ["O", "2i", 0.1549, 0.0938, 0.5939], ["Cl", "2i", 0.0442, 0.8046, 0.2657]], "relaxed_in": "r²SCAN+rVV10", "starting_structure": "a measured one from the Crystallography Open Database"}, "values": {"electron_mass_mₑ": 6.1, "electron_masses_by_direction_mₑ": {"at 3° from b": 2.4, "at 14° from [10−1]": 22, "at 22° from the normal to the bc plane": 41}, "electron_density_of_states_mass_mₑ": 7.4, "effective_density_of_conduction_states_at_300_K_per_cm3": 5.1e+20, "conduction_bottom_at": "zone-boundary point k = (0.5, 0, −0.5)", "distance_to_the_next_conduction_band_eV": 0.14, "hole_mass_mₑ": 32, "hole_masses_by_direction_mₑ": {"at 11° from the normal to the ac plane": 14, "at 6° from a": 45, "normal to the ab plane": "over 50"}, "hole_density_of_states_mass_mₑ": 12, "effective_density_of_valence_states_at_300_K_per_cm3": 1.1e+21, "valence_top_at": "zone-boundary point k = (0.5, 0, 0)", "distance_to_the_next_valence_band_eV": 0.05}, "ground_state": {"method": "r²SCAN+rVV10", "program": "dft", "energy_above_hull_meV_per_atom": 233, "magnetic_order": "none"}, "notes_on_the_results": {"notes": ["The conduction band comes within 0.02 eV of its bottom at a point near k = (0.36, 0.02, −0.65) too.", "The valence band comes within 0.02 eV of its top at a point near k = (0.36, 0.02, −0.65) too.", "Holes, whose edge lies at the zone-boundary point k = (0.5, 0, 0): 14.3 mₑ at 11° from the normal to the ac plane, 45.0 at 6° from a and 560 normal to the ab plane, with a harmonic mean of 32.0. Their band comes within 0.02 eV of that edge at a point near k = (0.36, 0.02, −0.65), where the gap counts as direct. Their density-of-states mass, with all bands and valleys, is 12.1 mₑ. At the edge's own wavevector, the next band lies 0.12 eV lower. Among the states within 0.1 eV of the edge, that vertical distance falls to about 0.05 eV.", "HSE06 puts the valence top at zone-boundary point k = (0.5, 0, −0.5), so the holes' masses may differ from these."], "on_the_method": {"known_error": "We have no test on crystals of molecules or on bands as narrow as its electrons' and holes', whose masses depend strongly on the functional, and whose real carriers often hop as small polarons."}}, "run_times": {"this_property": ["r²SCAN+rVV10 single point with band energies, 6 runs (68 atoms, 18 k-points): from 23 s (bands at 1 k-point) to 1.8 min (bands at 320 k-points) on 16 vCPUs, summing to 4.8 min.", "BoltzTraP2, band interpolation and Boltzmann transport (68 atoms, 8 bands, 358 irreducible k-points): 4 s on 4 vCPUs (AMD EPYC).", "Together these used 78 vCPU-minutes."]}}